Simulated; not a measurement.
{"formula": "CsAgWS4", "space_group": "P2_1/m", "property": "relaxed structure and formation energy", "method": {"name": "r²SCAN+rVV10", "program": "dft"}, "notes": ["A learned potential took the relaxation's first steps, and DFT finished it. No distortion of lower symmetry was looked for, except any that an order of spins or orbitals brings, so the crystal may be unstable against one.", "The values with spin–orbit coupling rest on a further run, with no atom moved. All the others leave it out.", "The hull is built from a list of measured and predicted phases of these elements, in the same method. Most of those were relaxed by a learned potential and then loosely by DFT, which in a few left the potential's cell as it was.", "In our tests the cohesive energies of 22 transition metals missed by 0.4 eV per atom on average, and a compound carries its elements' errors in proportion.", "A label such as S1 counts that element's sites, in the structure's order.", "The formation energy is relative to bcc Cs, fcc Ag, bcc W and orthorhombic S₈.", "Our list of phases has no other structure of this formula, so none was compared.", "r²SCAN+rVV10 puts Cu's and Ag's filled d levels too high, so such a compound's gap is typically 0.6 to 1.1 eV too narrow, and can close."], "values": {"formation_energy_eV_per_atom": -0.777, "energy_above_hull_meV_per_atom": 57, "cohesive_energy_eV_per_atom": 4.3, "band_gap_eV": 1.87, "gap_is_direct": false, "least_direct_gap_eV": 1.91, "density_g_per_cm3": 4.67, "volume_Å3_per_atom": 28.11, "magnetic_order": "none", "formation_energy_with_spin_orbit_eV_per_atom": -0.769, "band_gap_with_spin_orbit_eV": 1.84, "least_direct_gap_with_spin_orbit_eV": 1.89, "dimensions_of_bonding": 3, "is_polar": false, "nearest_neighbours_Å": {"W–S": 2.19, "Ag–S": 2.48, "Cs–S": 3.47}, "neighbours": {"Cs": "11 S (9 at 3.47 to 3.81 and 2 at 4.27 Å), 3 W (1 at 4.20 and 2 at 4.32 Å) and 3 Ag at 4.25 Å [2 more S at 5.07 Å]", "Ag": "4 S (1 at 2.48, 2 at 2.53 and 1 at 2.58 Å) and 2 W at 2.93 and 2.94 Å [AgS₄, with angles of 94, 111 and 124°]", "W": "4 S (1 at 2.19, 2 at 2.21 and 1 at 2.24 Å) and 2 Ag at 2.93 and 2.94 Å [WS₄ tetrahedron, angles 107 to 114°]", "S1": "1 W at 2.19 Å, 1 Ag at 2.48 Å (W–S–Ag 78°) and 1 Cs at 3.47 Å", "S2": "1 W at 2.24 Å, 1 Ag at 2.58 Å (W–S–Ag 75°) and 4 Cs (1 at 3.57, 1 at 3.58 and 2 at 3.67 Å)", "S3": "1 W at 2.21 Å, 1 Ag at 2.53 Å (W–S–Ag 76°) and 3 Cs (1 at 3.74, 1 at 3.81 and 1 at 4.27 Å)"}, "lowest_mixture_of_other_formulas": [{"formula": "Cs2WS4", "space_group": "Pnma", "share_of_atoms": 0.5, "formation_energy_eV_per_atom": -1.219, "structure_is_from": "the Materials Project"}, {"formula": "WS2", "space_group": "P6_3/mmc", "share_of_atoms": 0.214, "formation_energy_eV_per_atom": -0.916, "structure_is_from": "the Materials Project"}, {"formula": "AgS2", "space_group": "Pa-3", "share_of_atoms": 0.143, "formation_energy_eV_per_atom": -0.093, "structure_is_by_analogy": true}, {"formula": "Ag2S", "space_group": "P2_1/c", "share_of_atoms": 0.143, "formation_energy_eV_per_atom": -0.107, "structure_is_from": "the Materials Project"}], "energy_above_that_mixture_meV_per_atom": 57}, "structure": {"cell": {"a": 5.854, "b": 7.293, "c": 9.651, "beta": 107.23}, "sites": [["Cs", "2e", 0.2219, 0.25, 0.3769], ["Ag", "2e", 0.6574, 0.25, 0.8161], ["W", "2e", 0.1489, 0.25, 0.7966], ["S", "2e", 0.0558, 0.25, 1.0006], ["S", "2e", 0.83, 0.25, 0.5992], ["S", "4f", 0.3527, -0.0034, 0.7919]], "relaxed_in": "r²SCAN+rVV10", "before_relaxation": {"source": "a calculated one from the Alexandria database", "space_group": "P2_1/m", "cell": {"a": 5.917, "b": 7.732, "c": 10.207, "beta": 106.82}, "sites": [["Cs", "2e", 0.2071, 0.25, 0.3547], ["Ag", "2e", 0.6445, 0.25, 0.7927], ["W", "2e", 0.1411, 0.25, 0.7835], ["S", "2e", 0.0364, 0.25, 0.9746], ["S", "2e", 0.8315, 0.25, 0.5931], ["S", "4f", 0.3462, 0.009, 0.7823]]}}, "notes_on_the_results": {"notes": ["Through its 4 S, Ag shares edges with 2 W. Through its 4 S, W shares edges with 2 Ag. That count leaves out Cs.", "No moments survive from a start with parallel spins.", "The band gap is indirect, from the zone-boundary point k = (0.5, 0, 0) to a point near k = (0.33, 0, 0.31). At their nearest, the two edges' k-points lie 0.24 Å⁻¹ apart. The least direct gap lies at a point near k = (0.46, 0, 0.13). Here k is in the reciprocal axes of the conventional cell."], "on_the_method": {"known_error": "On compounds with a large volume per atom in our tests, it missed measured formation enthalpies by 0.06 eV per atom and volumes by 1.7% on average. Its competing phases and elements may have used any of our builds. Put on one zero, their energies agreed within 0.13 meV per atom in nine of ten, but about one magnetic run in fifty ended in another state."}}, "run_times": {"relaxation_and_ground_state": ["The learned potential PET-MAD, first guess at the structure, which DFT may not use (14 atoms): 15 s on 4 vCPUs (Intel Xeon).", "r²SCAN+rVV10 single point, 2 runs (14 atoms): 21 s (16 k-points) and 26 s (24 k-points, spin-polarised) on 4 vCPUs (Intel Xeon).", "r²SCAN+rVV10 single point (14 atoms, 108 k-points): 14 s on 16 vCPUs (Intel Xeon).", "r²SCAN+rVV10 relaxation (14 atoms, 24 k-points, 8 steps): 16 s on 16 vCPUs (Intel Xeon).", "r²SCAN+rVV10 single point with band energies, 3 runs (14 atoms, 24 k-points): from 9 s (bands at 30 k-points) to 22 s (bands at 77 k-points) on 16 vCPUs (Intel Xeon), summing to 41 s.", "r²SCAN+rVV10+SOC single point with band energies (14 atoms, 16 k-points, bands at 15 k-points): 25 s on 16 vCPUs (Intel Xeon).", "Together these used 30 vCPU-minutes."]}}